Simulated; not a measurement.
{"formula": "CsRb3K2F6", "space_group": "C2/m", "property": "refractive index and optical absorption", "method": {"name": "r²SCAN by independent particles, moved to HSE06's gap, without excitons, local fields, phonons or spin–orbit coupling", "program": "dft", "known_error": "In our tests on 54 crystals with direct gaps over 1.2 eV, it missed the refractive index measured below the gap by 3% on average, while Abbe numbers were about a quarter too high, and absorption near the edge was often only half the measured."}, "notes": ["The onsets rest on HSE06's gap, which is too narrow in such halides, and leave out excitons, which lower a real edge and so take back part of that error. In our tests on five, that gap lay from 1.5 eV under the measured edge of absorption to 0.3 above it.", "The remaining notes are on the crystal's structure and ground state.", "The gap of a halide in r²SCAN is typically 25 to 35% too narrow, by our tests."], "structure": {"cell": {"a": 6.87, "b": 11.885, "c": 6.86, "beta": 109.59}, "sites": [["Cs", "2a", 0, 0, 0], ["Rb", "2d", 0, 0.5, 0.5], ["Rb", "4h", 0, 0.1644, 0.5], ["K", "4g", 0, 0.333, 0], ["F", "4i", 0.2729, 0, 0.7555], ["F", "8j", 0.2406, 0.3226, 0.7547]], "relaxed_in": "r²SCAN", "starting_structure": "a calculated one from the Alexandria database"}, "values": {"refractive_index_at_long_wavelengths": 1.44, "electronic_permittivity": 2.08, "refractive_index_at_589_nm": 1.45, "birefringence_at_long_wavelengths": 0.001, "birefringence_at_589_nm": 0.001, "abbe_number": 89, "onset_of_direct_absorption_at_1_per_μm_eV": 7.75, "onset_above_band_gap_eV": 0.17, "onset_of_direct_absorption_at_10_per_μm_eV": 8.71, "direct_absorption_at_589_nm_per_μm": 0, "efficiency_of_an_ideal_solar_cell_0.5_μm_thick_by_direct_absorption_percent": 0.0}, "ground_state": {"method": "r²SCAN", "program": "dft", "energy_above_hull_meV_per_atom": 15, "magnetic_order": "none"}, "notes_on_the_results": {"notes": ["Every transition is moved up by 1.24 eV, which makes the least direct gap 7.58 eV, as in HSE06. That is also its band gap.", "The transition across r²SCAN's least direct gap, at Γ, is weak: its Kane energy 2|p|²/m is 0.27 eV, as a mean over polarisations. The first transition at that point whose mean Kane energy is 1 eV or more lies 0.11 eV higher.", "Some polarisation reaches 1 per μm at 7.72 eV, and at 7.82 eV all of them do, a spread of 0.10 eV. The first polarisation lies along b and the last at 24° from c, 90° apart.", "Up to 15 eV, the mean ε₂, smoothed by 0.1 eV, has peaks of 1.5 at 11.5 eV, 1.5 at 12.1 eV, 1.3 at 13.4 eV and 2.4 at 14.7 eV."]}, "run_times": {"this_property": ["HSE06 single point with band energies (12 atoms, 3×3×3 k-mesh, bands at 7 k-points): 13 s on 16 vCPUs (Intel Xeon).", "r²SCAN single point with independent-particle optics (12 atoms, 4×4×4 k-mesh, 102 bands, k·p interpolation between the k-points): 33 s on 4 vCPUs (AMD EPYC).", "r²SCAN single point with independent-particle optics (12 atoms, 4×4×4 k-mesh, 1 k-point for the optics, 33 empty bands): 13 s on 4 vCPUs (AMD EPYC).", "Together these used 6.5 vCPU-minutes."]}}